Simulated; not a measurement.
{"formula": "AlBO3", "space_group": "R-3c", "property": "Bader charges", "method": {"name": "r²SCAN, with Bader's analysis of the density", "program": "our DFT code", "known_error": "In our tests on over 100 crystals, our DFT code's and VASP's mean charges of an element differed by 0.01 e in the median, and by about 0.3 e at most, in perchlorates, where our DFT code's match a calculation with all the electrons."}, "notes": ["A Bader charge is not an oxidation state: in a salt it's usually smaller, and in an alloy it also counts how the atoms share the space.", "Our own script averages the atoms' charges, and gives any maximum of the density on a bond between two like atoms of a non-metal or metalloid to those atoms.", "The remaining notes are on the crystal's structure and ground state.", "The gap in r²SCAN is typically 20 to 30% too narrow, by our tests."], "values": {"mean_charges_e": {"Al": 2.6, "B": 2.43, "O": -1.68}, "mean_basin_volumes_Å3": {"Al": 3.3, "B": 1.4, "O": 11.7}}, "structure": {"cell": {"a": 4.465, "c": 13.753}, "sites": [["Al", "6b", 0, 0, 0], ["B", "6a", 0, 0, 0.25], ["O", "18e", 0.3085, 0, 0.25]], "relaxed_in": "r²SCAN", "starting_structure": "a measured one from the Crystallography Open Database"}, "ground_state": {"method": "r²SCAN", "program": "our DFT code", "energy_above_hull_meV_per_atom": 2, "magnetic_order": "none"}, "run_times": {"this_property": ["Our DFT code, r²SCAN single point with Bader charges (10 atoms, 675 k-points): 14 s on 4 vCPUs (AMD EPYC)."]}}